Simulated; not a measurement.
{"formula": "Sc3PdCu2In3", "space_group": "P-62m", "property": "Bader charges", "method": {"name": "r²SCAN, with Bader's analysis of the density", "program": "our DFT code", "known_error": "In our tests on over 100 crystals, our DFT code's and VASP's mean charges of an element differed by 0.01 e in the median, and by about 0.3 e at most, in perchlorates, where our DFT code's match a calculation with all the electrons."}, "notes": ["A Bader charge is not an oxidation state: in a salt it's usually smaller, and in an alloy it also counts how the atoms share the space.", "Our own script averages the atoms' charges, and gives any maximum of the density on a bond between two like atoms of a non-metal or metalloid to those atoms.", "Electrons between the atoms, as in an electride, count as an atom's unless the density has a maximum there."], "structure": {"cell": {"a": 7.456, "c": 3.522}, "sites": [["Sc", "3f", 0.3971, 0, 0], ["Pd", "1a", 0, 0, 0], ["Cu", "2d", "1/3", "2/3", 0.5], ["In", "3g", 0.7216, 0, 0.5]], "relaxed_in": "r²SCAN", "starting_structure": "a calculated one from the Open Quantum Materials Database"}, "values": {"mean_charges_e": {"Sc": 1.54, "Pd": -1.17, "Cu": -1.17, "In": -0.37}, "mean_basin_volumes_Å3": {"Sc": 12.1, "Pd": 21.3, "Cu": 21.3, "In": 23.1}}, "ground_state": {"method": "r²SCAN", "program": "our DFT code", "energy_above_hull_meV_per_atom": 26, "magnetic_order": "none"}, "run_times": {"this_property": ["Our DFT code, r²SCAN single point with Bader charges (9 atoms, 686 k-points): 36 s on 4 vCPUs (AMD EPYC)."]}}